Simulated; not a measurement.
{"formula": "La2CoGaBi", "space_group": "P4/mmm", "property": "optical response and colour of a metal", "method": {"name": "r²SCAN+rVV10", "program": "dft", "known_error": "In our tests on 21 metals, its reflectance near 633 nm missed the measured one by 4 percentage points in the median, but by 19 to 28 in copper, TiN and AuAl₂, and in an earlier test by 38 in VN."}, "notes": ["The spectrum is that of independent particles, without local fields or spin–orbit coupling. The free electrons' damping isn't calculated, but taken as 0.1 eV. The transitions between bands are smeared by 0.1 eV, and their lifetimes, which would smooth peaks and dips, are left out.", "A reflectance is a flat surface's at normal incidence, and the colour is that of its mirror reflection in daylight. They and ε are means over polarisations. The film is free-standing and has that mean ε, and the sunlight is AM1.5G. The sphere is far smaller than the wavelength, and a value for a range is a mean over photon energy. The dip is the lowest clear local minimum from 390 to 750 nm, and its place is only rough.", "r²SCAN+rVV10 misplaces the f levels of La, so the transitions from or to them are unreliable.", "The lowest plasmon is taken as the first energy at which ε₁ rises through zero with an ε₂ under 2, or under 5 if that zero is sharp. The strongest peak of energy loss can lie far higher. Over 8 eV ε₁ often grazes zero, so the plasmon can be many eV wide, and another zero could have counted. Its energy hasn't been tested against measurement.", "The remaining notes are on the crystal's structure and ground state.", "r²SCAN puts the magnetic metals Cr, Fe and Co too low in energy beside many of their compounds, so one that has been made can seem unstable, most of all where that element is among its competing phases."], "structure": {"cell": {"a": 5.279, "c": 4.612}, "sites": [["La", "2e", 0, 0.5, 0.5], ["Co", "1b", 0, 0, 0.5], ["Ga", "1a", 0, 0, 0], ["Bi", "1c", 0.5, 0.5, 0]], "relaxed_in": "r²SCAN+rVV10", "starting_structure": "a calculated one from the Alexandria database"}, "values": {"unscreened_plasma_energy_of_free_electrons_eV": 3.71, "least_unscreened_plasma_energy_over_polarisations_eV": 3.42, "polarisation_of_plasmon_and_onset": "across c", "lowest_plasmon_eV": 13.12, "interband_onset_eV": null, "reflectance_percent": {"450 nm": 49, "550 nm": 49, "633 nm": 51, "650 nm": 51}, "permittivity_at_633_nm": {"ε1": 5.5, "ε2": 20}, "dip_in_reflectance": {"wavelength_nm": 510, "reflectance_percent": 48}, "interband_ε2": {"0.5 eV": 26, "0.75 eV": 20, "1 eV": 14, "1.25 eV": 20, "1.5 eV": 18, "2 eV": 20, "3 eV": 18, "5 eV": 8.0}, "colour_CIELAB": {"L*": 76, "a*": 2, "b*": 1, "C*": 2}, "sunlight_absorbed_by_an_opaque_piece_percent": 49, "daylight_through_a_10_nm_film_percent": 24, "width_of_hyperbolic_range_eV": 0.0, "absorption_of_a_small_sphere_in_water_um2_per_um3": {"400 to 700 nm": 12, "700 to 1350 nm": 4.3}, "mean_interband_ε2_from_800_to_2500_nm": 19}, "ground_state": {"method": "r²SCAN+rVV10", "program": "dft", "energy_above_hull_meV_per_atom": 128, "magnetic_order": "none"}, "notes_on_the_results": {"notes": ["The free electrons' plasma energy is 3.71 eV (3.9 across c and 3.4 along c). The plasmon is given for light polarised across c, where the crystal conducts best. That polarisation's ε₁ first rises through zero at 0.90 eV, but with an ε₂ of 20 that is too damped to count as a plasmon. The lowest zero that is sharp, or has little loss, is the plasmon at 13.12 eV.", "Up to 8 eV, the mean ε₂ of the transitions between bands has a local peak of 22 at 1.7 eV. For light polarised across c, the ε₂ of the transitions between bands is already over 1 at 0.3 eV, the lowest energy that is looked at, so no onset is given. A clear window, in which it stays under 1 just above the plasmon, is looked for only where the plasmon lies under 5 eV.", "At 633 nm, depending on the polarisation, it reflects 54% across c and 45% along c, a contrast of 9 points.", "The absorption of a small sphere of it in water has no strong, clear peak between 0.5 and 5 eV, but rises to 66 μm² per μm³ by 5 eV. The sphere's plasmon needs ε₁ near −3.5 and a small ε₂.", "From 3.10 eV to 3.27 eV, ε₁ is negative for one polarisation and positive for another, and that is the widest of several such stretches. But to count as hyperbolic it has to be larger in size than ε₂ in both, and no such range is 0.05 eV wide. Within that stretch it comes nearest at 3.22 eV, where ε is −1.4 + 17i across c and 1.6 + 20i along c."]}, "run_times": {"this_property": ["r²SCAN+rVV10 single point with independent-particle optics (5 atoms, 432 k-points, 100 bands, k·p interpolation between the k-points): 73 s on 4 vCPUs (AMD EPYC)."]}}